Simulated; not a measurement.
{"formula": "K2MgSiO4", "space_group": "Pca2_1", "property": "band gap", "method": {"name": "HSE06, without phonons or spin–orbit coupling, but for the values that name the coupling", "program": "dft", "known_error": "In our tests on crystals other than halides to which it gave 4 to 6 eV, HSE06 missed 14 measured band gaps by 0.4 eV on average, nearly always too narrow, and 28 edges of absorption by as much, either way."}, "values": {"band_gap_eV": 5.88, "gap_type": "direct", "valence_top_at": "Γ", "conduction_bottom_at": "Γ", "least_direct_gap_eV": 5.88, "band_gap_with_spin_orbit_eV": 5.88}, "structure": {"cell": {"a": 10.944, "b": 5.45, "c": 15.606}, "sites": [["K", "4a", 0.0118, 0.0064, 0], ["K", "4a", 0.0123, 0.5048, 0.3764], ["K", "4a", 0.2351, 0.5546, 0.7529], ["K", "4a", 0.2393, 0.0463, 0.622], ["Mg", "4a", 0.0093, 0.5088, 0.1272], ["Mg", "4a", 0.2396, 0.0349, 0.8749], ["Si", "4a", 0.0071, 0.0097, 0.2496], ["Si", "4a", 0.235, 0.5299, 0.503], ["O", "4a", 0.0126, 0.28, 0.7255], ["O", "4a", 0.0227, 0.8249, 0.6644], ["O", "4a", 0.0854, 0.9182, 0.8281], ["O", "4a", 0.1051, 0.4127, 0.5359], ["O", "4a", 0.148, 0.0638, 0.2799], ["O", "4a", 0.1737, 0.559, 0.0853], ["O", "4a", 0.2066, 0.3455, 0.9309], ["O", "4a", 0.2084, 0.7988, 0.4602]], "relaxed_in": "r²SCAN", "starting_structure": "a calculated one from the Materials Project"}, "ground_state": {"method": "r²SCAN", "program": "dft", "energy_above_hull_meV_per_atom": 0, "band_gap_eV": 4.9, "magnetic_order": "none"}, "notes_on_the_results": {"notes": ["Spin–orbit coupling doesn't change the gap in r²SCAN on this structure, and so is taken not to change HSE06's."]}, "run_times": {"this_property": ["HSE06 single point with band energies (64 atoms, 6 k-points, bands at 6 k-points): 54 s on 32 vCPUs (AMD EPYC).", "r²SCAN+SOC single point with band energies (64 atoms, 12 k-points, with a search for the band edges over many further k-points): 10 min on 16 vCPUs (AMD EPYC).", "Together these used 3.2 vCPU-hours.", "Of these, the runs added for a study of the band edges with spin–orbit coupling (methods run: r²SCAN+SOC) used 2.8 vCPU-hours.", "A calculation may also rest on runs that weren't added for it."]}}